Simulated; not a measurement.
{"formula": "Cs2Au2Tl2O", "space_group": "C2/m", "property": "band gap", "method": {"name": "HSE06, without phonons or spin–orbit coupling, but for the values that name the coupling", "program": "our DFT code", "known_error": "In our tests HSE06 closed several narrow gaps, of up to 0.3 eV, and an optical one of 0.75 eV. A zero can also be false where the real crystal has a lower symmetry."}, "notes": ["The calculation keeps the crystal's symmetry, so it could miss a gap that needs orbitals or charges to order, or atoms to pair."], "values": {"band_gap_eV": 0.0, "band_gap_with_spin_orbit_eV": 0.0}, "structure": {"cell": {"a": 12.938, "b": 4.989, "c": 8.742, "beta": 131.72}, "sites": [["Cs", "4i", 0.4292, 0, 0.7164], ["Au", "4i", 0.13, 0, 0.6923], ["Tl", "4i", 0.2144, 0, 0.1064], ["O", "2a", 0, 0, 0]], "relaxed_in": "r²SCAN", "starting_structure": "a calculated one from the Alexandria database"}, "ground_state": {"method": "r²SCAN", "program": "our DFT code", "energy_above_hull_meV_per_atom": 73, "band_gap_eV": 0.0, "band_gap_with_spin_orbit_eV": 0.0, "magnetic_order": "none"}, "repeats": [{"of": "relaxation and ground state", "report": ["VASP relaxed Cs₂Au₂Tl₂O again in r²SCAN, from our DFT code's structure but with its own starting spins, with VASP's own PAW files and energies of the elements. Our DFT code's values are in brackets.", "It has space group C2/m, with a = 12.947 Å (12.938 Å), b = 5.012 Å (4.989 Å), c = 8.755 Å (8.742 Å), β = 132.13° (131.72°), and no atom shifted by more than 0.017 Å within the cell.", "Formation energy: −0.553 eV per atom (−0.549).", "Volume: 30.10 Å³ per atom (30.09).", "Gap in HSE06: 0.00 eV (0.00).", "Gap in r²SCAN: 0.00 eV (0.00)."], "run_times": {"this_calculation": ["The learned potential PET-OMat, finite-difference Hessian to precondition DFT's relaxation, 2 runs (7 atoms): 10 to 12 s each on 4 vCPUs (AMD EPYC).", "Our DFT code, HSE06 single point with band energies (7 atoms, 18 k-points, bands at 3 k-points): 11 s on 16 vCPUs (Intel Xeon)."]}}, {"of": "HSE06 with spin–orbit coupling", "report": ["HSE06 with spin–orbit coupling couldn't be repeated in VASP, which repeats only a gap that is there both with the coupling and without it."]}], "notes_on_the_results": {"notes": ["When HSE06 is made self-consistent with spin–orbit coupling, there is still no gap."]}, "run_times": {"this_property": ["Our DFT code, HSE06 single point with band energies (7 atoms, 81 k-points, bands at 11 k-points): 21 s on 16 vCPUs (Intel Xeon).", "Our DFT code, r²SCAN+SOC single point with band energies (7 atoms, 144 k-points, with a search for the band edges over many further k-points): 27 s on 16 vCPUs (Intel Xeon).", "Our DFT code, HSE06+SOC single point with band energies (7 atoms, 81 k-points, bands at 4 k-points): 2.7 min on 16 vCPUs (Intel Xeon).", "Together these used 55 vCPU-minutes."]}}